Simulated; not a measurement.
{"subject": "A step of wet etching: the Si–O bond of Si(C₂H₅)(CH₃)₂–OSiH₃, attacked in water by HF₂⁻, with 3 further water molecules", "context": "The cluster is a free molecule that stands for one site of a silylated oxide or low-k film, with no lattice to hold it. The etchant is met in buffered and dilute HF. Clusters and etchants are crossed systematically, so this needn't be a workable etch, and one step's rate isn't a film's etch rate.", "cluster_smiles": "CC[Si:1](C)(C)[O:2][SiH3]", "etchant_smiles": "[F-:3].F", "numbered_atoms": "1 is the centre, 2 leaves it, and 3 or an atom like it attacks. Protons on N, O, S and halogens are free to move, so the names are of the starting forms.", "total_charge": -1, "method": {"search": "A learned potential (OrbMol-v2), with a correction for the solvent that we fitted to DFT, searched at random for the complexes, intermediates and saddles, with protons passing directly or by way of the other molecules. It kept only paths on which the named etchant breaks the named bond, though a water may bind the centre too, and which leave the cluster's other bonds whole. So an attack by another of the molecules, on another bond or on a capping group may be faster. Most of that search ran on a quicker network that we taught to copy the potential, which then refined the lowest. All structures are closed shells, so no path by way of radicals, or of the solid's own electrons and holes, was searched.", "structures_and_vibrations": "B3LYP-D4 in PySCF, in a C-PCM continuum of water with SMD's radii (but at least 2 Å for metals), then converged the lowest candidates, followed each saddle downhill to both its ends by relaxations in short steps, and gave the vibrations, by differences of its forces. Its basis is def2-SVP on H to F, and def2-TZVP on heavier atoms without the main groups' f functions, with diffuse functions on N, chalcogens and halogens. Every structure, vibration and energy here is from DFT or beyond. ", "energies": "Final energies are single points by PySCF, in the def2-TZVPD basis with density fitting, in SMD's continuum of water at 25 °C, with SMD18's radii for Br and I and at least 2 Å for each metal. Elements past Kr have def2's scalar-relativistic core potentials, and there is no other relativity, no spin–orbit coupling and no counterpoise correction. The second continuum is C-PCM, with 1.2 times the van der Waals radii (1.32 Å for H, and at least 2.4 Å for metals) and no surface tensions. The values in a vacuum are on the same structures. There most ions with two or more negative charges don't bind their last electrons, which only the basis holds in. CCSD(T) is a composite estimate of its basis limit in a vacuum, with ωB97M-V's solvation energy added: Hartree–Fock in quadruple zeta, MP2's correlation extrapolated from triple and quadruple zeta (both by PySCF), and Psi4's DLPNO-CCSD(T) less its local MP2 in triple zeta, with its normal cut-offs, but for a tight one on pairs and looser ones on triples. The bases are jun-cc-pV(n+d)Z for H, B to F and Al to Cl, cc-pwCVnZ for the d block, and aug-cc-pwCVnZ less its highest diffuse shell for the heavier p block, with core potentials from Cu on. The d block's outer cores and the heavier p block's d shells are correlated, and other cores are frozen. On 14 small reactions of ours, the local approximation was 0.014 eV (0.6% of their mean size) from canonical CCSD(T) on average, and at most 0.04 eV (3%), and bound every complex a little too weakly.", "charges_and_bond_orders": "Charges, Wiberg's bond orders (both in intrinsic atomic orbitals) and frontier levels are ωB97M-V's in SMD. Atoms are numbered by their lines in that point's own structure, and angles are in degrees.", "free_energies": "A free energy adds to each method's energy the zero-point and thermal terms of a rigid rotor and harmonic oscillator, with Grimme's free-rotor entropy for soft modes, at 1 mol/L. Each state is the lowest arrangement that was found for it, with no symmetry number or entropy of conformers, so values are for one bond. Changes of conformer and of hydrogen bonds, the moves of protons away from an intermediate's centre or within the reactants' and products' complexes, and a metal's uptake of water are all taken to be fast.", "barriers_and_rates": "The barrier is the largest rise in free energy along the path, from the separate reactants, their complex, or any intermediate that is reached before that rise's top. B3LYP-D4, with estimated thermal terms, judges which minima off the path are so reached. But where such a minimum seemed deep enough to raise the barrier, and its way in lay within about 30 kJ/mol of that top, ωB97M-V at 25 °C settles it for all methods. Every method's barrier is along the path that is lowest by ωB97M-V, which needn't be its own lowest. Rates are Eyring's, with no tunnelling or recrossing. The continuum is that of pure water at 25 °C at every temperature, which is a rough stand-in for a hot or concentrated bath, and its own entropy is counted in the energy. Bringing molecules together costs a gas's entropy here, so a barrier from the separate reactants probably grows too fast with temperature, by roughly 15 kJ/mol in 100 K, and these rates give no reliable activation energy."}, "known_errors": "These calculations missed their check against measurements, in every method. On 31 measured rates of molecules in water, ωB97M-V's barriers are 13 kJ/mol (17%) off on average, which is over a hundredfold in rate. It orders 49 of 53 clearly different pairs of molecules' rates rightly, but its differences are about as far off as the measured ones are large. Against 19 etch rates of Si, Ge and their compounds, each taken as one site's barrier, it's 27 kJ/mol (30%) off, and orders only 16 of 21 clear pairs rightly, so it doesn't predict selectivities. Its 22 activation energies are 30 kJ/mol (51%) too low on average. No molecule tested an oxidation, fluoride's attack on Si, or any bond of Si or Ge but Si–O, and nothing tested HfO₂, ZrO₂, a low-k film or any III–V compound but AlN. For Si–O bonds, ωB97M-V's barriers are 13 kJ/mol (19%) too high on average for four methylsiloxanes with H₃O⁺ and OH⁻, but 30 (30%) too low against six etch rates of silica. In our own tests, three new searches in place of the one, with an earlier and less thorough way of following them up, moved 102 barriers by 4 kJ/mol (6%) on average, 13 of them by over 10, and by at most 26. Converging and vibrating the structures again in a triple-zeta basis on every atom moved 21 smaller cases' barriers by 1.2 kJ/mol (1.4%) on average, and by at most 4. The forces leave out the grid's response. Adding it, on a finer grid, moved 34 structures' free energies by 0.3 kJ/mol on average (0.4% of a typical barrier), and by at most 3.", "separate_reactants": {"about": "The zero of every level is the cluster alone at 1 mol/L, and the etchant together with its waters at 1 mol/L, each in the continuum. The etchant's waters are arranged as in a further search, for forms with fewer hydrogen bonds, whose softer vibrations lower the free energy. ", "cluster": {"centre": "Si3", "centre's_charge": 1.58, "centre's_neighbours": [{"atoms": "Si3–O6", "group": "O(Si), which leaves", "length_ang": 1.673, "bond_order": 0.7, "charge": -1.01, "hydrogen_bonds_accepted": 0}, {"atoms": "Si3–C2", "group": "CH₂(C)", "length_ang": 1.872, "bond_order": 0.81, "charge": -0.71, "angle_from_the_leaving_atom": 108}, {"atoms": "Si3–C4", "group": "CH₃", "length_ang": 1.865, "bond_order": 0.83, "charge": -0.91, "angle_from_the_leaving_atom": 108}, {"atoms": "Si3–C5", "group": "CH₃", "length_ang": 1.863, "bond_order": 0.84, "charge": -0.91, "angle_from_the_leaving_atom": 106}], "highest_filled_eV": -9.858, "lowest_empty_eV": 1.042}, "etchant_with_its_waters": {"molecules": "HF₂⁻ + 3 H₂O", "highest_filled_eV": -11.33, "imaginary_modes_counted_as_real_per_cm": ["52i"]}}, "mechanism": "associative: the centre takes a new group, and the bond breaks afterwards", "lowest_path_found": [{"point": "the reactants' complex", "molecules": "Si₂C₄H₁₄O + HF₂⁻ + 3 H₂O", "free_energy_at_25_C_kJ_per_mol": {"ωB97M-V": 35.8, "PBE0-D3(BJ)": 32.2, "r²SCAN-D4": 30.3, "LC-ωPBE-D3(BJ)": 37.5, "ωB97M-V in C-PCM": 36.3}, "energy_without_thermal_terms_by_ωB97M-V_kJ_per_mol": -30.2, "centre": "Si3", "centre's_charge": 1.57, "centre's_neighbours": [{"atoms": "Si3–O6", "group": "O(Si), which leaves", "length_ang": 1.687, "bond_order": 0.68, "charge": -0.99, "hydrogen_bonds_accepted": 1}, {"atoms": "Si3–C2", "group": "CH₂(C)", "length_ang": 1.867, "bond_order": 0.82, "charge": -0.71, "angle_from_the_leaving_atom": 107}, {"atoms": "Si3–C4", "group": "CH₃", "length_ang": 1.865, "bond_order": 0.84, "charge": -0.91, "angle_from_the_leaving_atom": 108}, {"atoms": "Si3–C5", "group": "CH₃", "length_ang": 1.86, "bond_order": 0.85, "charge": -0.9, "angle_from_the_leaving_atom": 107}]}, {"point": "saddle 1", "what": "Between the two ends of its descents, Si3–F8 forms.", "unstable_mode_per_cm": "103i", "that_mode_mostly_changes": ["Si3–F8"], "free_energy_at_25_C_kJ_per_mol": {"ωB97M-V": 95.9, "PBE0-D3(BJ)": 103.3, "r²SCAN-D4": 95.6, "LC-ωPBE-D3(BJ)": 105.4, "ωB97M-V in C-PCM": 97.9}, "energy_without_thermal_terms_by_ωB97M-V_kJ_per_mol": 18.9, "centre": "Si3", "centre's_charge": 1.52, "centre's_neighbours": [{"atoms": "Si3–O6", "group": "O(Si), which leaves", "length_ang": 1.816, "bond_order": 0.51, "charge": -0.97, "hydrogen_bonds_accepted": 1}, {"atoms": "Si3–C2", "group": "CH₂(C)", "length_ang": 1.884, "bond_order": 0.83, "charge": -0.68, "angle_from_the_leaving_atom": 95}, {"atoms": "Si3–C4", "group": "CH₃", "length_ang": 1.877, "bond_order": 0.85, "charge": -0.88, "angle_from_the_leaving_atom": 96}, {"atoms": "Si3–C5", "group": "CH₃", "length_ang": 1.876, "bond_order": 0.85, "charge": -0.88, "angle_from_the_leaving_atom": 97}, {"atoms": "Si3–F8", "group": "F", "length_ang": 2.209, "bond_order": 0.2, "charge": -0.66, "hydrogen_bonds_accepted": 2, "angle_from_the_leaving_atom": 179}]}, {"point": "intermediate 1", "what": "an adduct", "molecules": "Si₂C₄H₁₄OF⁻ + HF + 3 H₂O", "free_energy_at_25_C_kJ_per_mol": {"ωB97M-V": 86.4, "PBE0-D3(BJ)": 94.8, "r²SCAN-D4": 86.6, "LC-ωPBE-D3(BJ)": 96.6, "ωB97M-V in C-PCM": 88.6}, "energy_without_thermal_terms_by_ωB97M-V_kJ_per_mol": 13.0, "centre": "Si3", "centre's_charge": 1.52, "centre's_neighbours": [{"atoms": "Si3–O6", "group": "O(Si), which leaves", "length_ang": 1.882, "bond_order": 0.45, "charge": -0.97, "hydrogen_bonds_accepted": 1}, {"atoms": "Si3–C2", "group": "CH₂(C)", "length_ang": 1.89, "bond_order": 0.82, "charge": -0.67, "angle_from_the_leaving_atom": 94}, {"atoms": "Si3–C4", "group": "CH₃", "length_ang": 1.883, "bond_order": 0.84, "charge": -0.88, "angle_from_the_leaving_atom": 92}, {"atoms": "Si3–C5", "group": "CH₃", "length_ang": 1.884, "bond_order": 0.84, "charge": -0.87, "angle_from_the_leaving_atom": 94}, {"atoms": "Si3–F8", "group": "F", "length_ang": 1.982, "bond_order": 0.3, "charge": -0.63, "hydrogen_bonds_accepted": 2, "angle_from_the_leaving_atom": 177}]}, {"point": "saddle 2", "what": "Between the two ends of its descents, Si3–O6 breaks and H27 moves from F9 to O6.", "unstable_mode_per_cm": "121i", "that_mode_mostly_changes": ["Si3–O6", "F9–H27", "O6–H27"], "free_energy_at_25_C_kJ_per_mol": {"ωB97M-V": 89.2, "PBE0-D3(BJ)": 97.1, "r²SCAN-D4": 88.8, "LC-ωPBE-D3(BJ)": 99.2, "ωB97M-V in C-PCM": 92.1}, "energy_without_thermal_terms_by_ωB97M-V_kJ_per_mol": 21.2, "centre": "Si3", "centre's_charge": 1.55, "centre's_neighbours": [{"atoms": "Si3–O6", "group": "OH(Si), which leaves", "length_ang": 2.292, "bond_order": 0.21, "charge": -0.95, "hydrogen_bonds_accepted": 0}, {"atoms": "Si3–C2", "group": "CH₂(C)", "length_ang": 1.879, "bond_order": 0.83, "charge": -0.69, "angle_from_the_leaving_atom": 85}, {"atoms": "Si3–C4", "group": "CH₃", "length_ang": 1.873, "bond_order": 0.85, "charge": -0.88, "angle_from_the_leaving_atom": 84}, {"atoms": "Si3–C5", "group": "CH₃", "length_ang": 1.876, "bond_order": 0.85, "charge": -0.89, "angle_from_the_leaving_atom": 85}, {"atoms": "Si3–F8", "group": "F", "length_ang": 1.768, "bond_order": 0.45, "charge": -0.6, "hydrogen_bonds_accepted": 2, "angle_from_the_leaving_atom": 179}], "other_changing_bonds": [{"atoms": "O6–H27", "length_ang": 1.171, "bond_order": 0.46}, {"atoms": "F9–H27", "length_ang": 1.179, "bond_order": 0.37}], "other_imaginary_modes_counted_as_real_per_cm": ["26i"]}, {"point": "the products' complex", "molecules": "SiC₄H₁₁F + SiH₄O + F⁻ + 3 H₂O", "free_energy_at_25_C_kJ_per_mol": {"ωB97M-V": 34.9, "PBE0-D3(BJ)": 36.7, "r²SCAN-D4": 29.0, "LC-ωPBE-D3(BJ)": 42.2, "ωB97M-V in C-PCM": 43.6}, "energy_without_thermal_terms_by_ωB97M-V_kJ_per_mol": -34.2, "centre": "Si3", "centre's_charge": 1.63, "centre's_neighbours": [{"atoms": "Si3–O6", "group": "OH(Si), which leaves", "length_ang": 4.096, "bond_order": 0, "charge": -0.92, "hydrogen_bonds_accepted": 1}, {"atoms": "Si3–C2", "group": "CH₂(C)", "length_ang": 1.862, "bond_order": 0.83, "charge": -0.71}, {"atoms": "Si3–C4", "group": "CH₃", "length_ang": 1.857, "bond_order": 0.84, "charge": -0.92}, {"atoms": "Si3–C5", "group": "CH₃", "length_ang": 1.857, "bond_order": 0.85, "charge": -0.91}, {"atoms": "Si3–F8", "group": "F", "length_ang": 1.662, "bond_order": 0.59, "charge": -0.58, "hydrogen_bonds_accepted": 1}]}], "barrier": {"at_25_C_kJ_per_mol": {"ωB97M-V": 95.9, "PBE0-D3(BJ)": 103.3, "r²SCAN-D4": 95.6, "LC-ωPBE-D3(BJ)": 105.4, "ωB97M-V in C-PCM": 97.9}, "range_over_the_methods_kJ_per_mol": 9.8, "that_range_as_percent_of_ωB97M-V's_barrier": 10, "by_ωB97M-V_it_runs": "from the separate reactants to saddle 1", "its_parts_by_ωB97M-V_kJ_per_mol": {"energy_in_a_vacuum": -22.0, "the_continuum": 40.9, "zero_point_energy": 13.8, "thermal_enthalpy": -5.1, "minus_T_times_entropy": 68.2}, "the_same_rise_by_the_structures'_B3LYP-D4_kJ_per_mol": 107.9}, "rates": [{"celsius": 25, "barrier_by_ωB97M-V_kJ_per_mol": 95.9, "log10_of_the_rate_per_second_with_1_mol_per_L_of_etchant": {"ωB97M-V": -4.0, "PBE0-D3(BJ)": -5.3, "r²SCAN-D4": -3.9, "LC-ωPBE-D3(BJ)": -5.7, "ωB97M-V in C-PCM": -4.4}, "log10_of_the_dilute_rate_constant_from_the_separate_reactants_by_ωB97M-V_L_per_mol_s": -4.0}, {"celsius": 80, "barrier_by_ωB97M-V_kJ_per_mol": 107.9, "log10_of_the_rate_per_second_with_1_mol_per_L_of_etchant": {"ωB97M-V": -3.1, "PBE0-D3(BJ)": -4.2, "r²SCAN-D4": -3.0, "LC-ωPBE-D3(BJ)": -4.5, "ωB97M-V in C-PCM": -3.4}}], "another_path": {"mechanism": "direct: no adduct of the new group was found to lie on the path", "points": ["the reactants' complex", {"point": "saddle 3", "what": "Between the two ends of its descents, Si3–F8 forms, Si3–O6 breaks and H27 moves from F9 to O6.", "unstable_mode_per_cm": "113i", "that_mode_mostly_changes": ["Si3–F8"], "free_energy_at_25_C_kJ_per_mol": {"ωB97M-V": 96.6, "PBE0-D3(BJ)": 106.5, "r²SCAN-D4": 97.1, "LC-ωPBE-D3(BJ)": 106.6, "ωB97M-V in C-PCM": 102.6}, "energy_without_thermal_terms_by_ωB97M-V_kJ_per_mol": 22.0, "centre": "Si3", "centre's_charge": 1.5, "centre's_neighbours": [{"atoms": "Si3–O6", "group": "O(Si), which leaves", "length_ang": 1.812, "bond_order": 0.51, "charge": -0.96, "hydrogen_bonds_accepted": 1}, {"atoms": "Si3–C2", "group": "CH₂(C)", "length_ang": 1.886, "bond_order": 0.83, "charge": -0.67, "angle_from_the_leaving_atom": 94}, {"atoms": "Si3–C4", "group": "CH₃", "length_ang": 1.874, "bond_order": 0.85, "charge": -0.88, "angle_from_the_leaving_atom": 100}, {"atoms": "Si3–C5", "group": "CH₃", "length_ang": 1.877, "bond_order": 0.86, "charge": -0.87, "angle_from_the_leaving_atom": 93}, {"atoms": "Si3–F8", "group": "F", "length_ang": 2.256, "bond_order": 0.19, "charge": -0.68, "hydrogen_bonds_accepted": 2, "angle_from_the_leaving_atom": 174}], "other_changing_bonds": [{"atoms": "O6–H27", "length_ang": 1.438, "bond_order": 0.23}, {"atoms": "F9–H27", "length_ang": 1.006, "bond_order": 0.57}]}, "the products' complex"], "barrier_at_25_C_kJ_per_mol": {"ωB97M-V": 96.6, "PBE0-D3(BJ)": 106.5, "r²SCAN-D4": 97.1, "LC-ωPBE-D3(BJ)": 106.6, "ωB97M-V in C-PCM": 102.6}}, "net_reaction": {"about": "That bond's reaction with the neutral reagent, between separate molecules in the continuum with no explicit water, each at 1 mol/L but for water, which is pure. Against eight measured equilibria, ωB97M-V's net reactions are 28 kJ/mol (109%) too favourable for the four in which HF replaces a borate's OH, and 6 (47%) off on average for the rest. Against the NBS tables (Wagman et al., J. Phys. Chem. Ref. Data 11, Suppl. 2, 1982), ωB97M-V in SMD hydrates a lone HF 14 kJ/mol (43%) too weakly, and a water 4 kJ/mol (16%) too strongly, which by itself makes the side with HF too high.", "smiles": "CC[Si](C)(C)O[SiH3] + F >> CC[Si](C)(C)F + O[SiH3]", "free_energy_at_25_C_kJ_per_mol": {"ωB97M-V": -35.5, "PBE0-D3(BJ)": -32.9, "r²SCAN-D4": -38.0, "LC-ωPBE-D3(BJ)": -31.9, "CCSD(T)": -32.9, "ωB97M-V in C-PCM": -32.2}, "energy_without_thermal_terms_by_ωB97M-V_kJ_per_mol": -29.7}, "starts_in_the_search": 10382, "series": ["Si(CH₃)₂R–OSiH₃, in which what changes is the group R on the centre", "Si(C₂H₅)(CH₃)₂–OSiH₃ with each etchant"], "structures_ang": {"the separate cluster": ["C -1.824 -1.480 0.449", "C -1.328 -0.058 0.755", "Si 0.481 0.246 0.380", "C 0.918 2.033 0.685", "C 1.589 -0.900 1.342", "O 0.741 -0.093 -1.238", "Si 0.178 0.217 -2.743", "H -1.691 -1.732 -0.616", "H -2.895 -1.600 0.682", "H -1.273 -2.235 1.033", "H -1.922 0.684 0.191", "H -1.488 0.182 1.823", "H 0.768 2.293 1.746", "H 1.971 2.233 0.429", "H 0.285 2.703 0.079", "H 1.465 -0.734 2.426", "H 1.354 -1.956 1.130", "H 2.649 -0.728 1.091", "H 0.632 -0.861 -3.654", "H -1.307 0.268 -2.753", "H 0.697 1.518 -3.236"], "the reactants' complex": ["C -1.993 -0.876 0.294", "C -0.532 -1.255 0.005", "Si 0.693 -0.659 1.282", "C 0.345 -1.379 2.967", "C 2.445 -0.979 0.745", "O 0.507 1.014 1.389", "Si -0.060 2.117 2.473", "F 2.123 0.572 -2.823", "F 0.745 -0.948 -3.825", "O -1.801 2.031 -2.198", "O -1.842 -0.519 -3.393", "O 0.791 2.214 -1.175", "H -2.120 0.218 0.338", "H -2.675 -1.253 -0.486", "H -2.337 -1.285 1.257", "H -0.221 -0.854 -0.975", "H -0.426 -2.353 -0.072", "H 1.040 -0.978 3.724", "H 0.468 -2.475 2.943", "H -0.684 -1.163 3.297", "H 2.651 -0.505 -0.228", "H 2.623 -2.062 0.641", "H 3.163 -0.584 1.482", "H 0.836 2.192 3.654", "H -1.423 1.751 2.929", "H -0.098 3.433 1.795", "H 1.441 -0.186 -3.318", "H -0.892 2.100 -1.826", "H -1.831 1.139 -2.610", "H -2.112 -1.139 -2.699", "H -0.885 -0.713 -3.547", "H 1.306 1.598 -1.746", "H 0.756 1.787 -0.296"], "saddle 1": ["C -0.915 -1.407 -1.517", "C -1.036 -0.169 -0.616", "Si 0.225 -0.119 0.784", "C 1.917 -0.885 0.515", "C 0.005 1.141 2.156", "O -0.491 -1.532 1.673", "Si 0.050 -3.025 2.106", "F 1.073 1.631 -0.264", "F -2.773 -1.058 2.442", "O -0.295 2.974 -3.455", "O 1.690 1.107 -2.723", "O -0.605 3.554 -0.705", "H -1.702 -1.429 -2.289", "H -0.998 -2.342 -0.938", "H 0.056 -1.437 -2.039", "H -2.033 -0.158 -0.141", "H -0.976 0.745 -1.223", "H 1.830 -1.840 -0.029", "H 2.390 -1.102 1.487", "H 2.593 -0.232 -0.052", "H 0.966 1.626 2.386", "H -0.383 0.683 3.078", "H -0.693 1.935 1.844", "H -1.061 -3.717 2.805", "H 0.447 -3.829 0.924", "H 1.213 -2.938 3.026", "H -1.846 -1.247 2.124", "H 0.398 2.289 -3.325", "H -0.501 3.252 -2.535", "H 1.414 0.194 -2.890", "H 1.479 1.266 -1.759", "H -1.464 3.263 -0.367", "H 0.023 2.808 -0.483"], "intermediate 1": ["C 1.930 -1.206 -1.354", "C 0.894 -0.114 -1.662", "Si 0.081 0.608 -0.116", "C 0.142 -0.395 1.477", "C -1.023 2.125 -0.280", "O 1.598 1.609 0.374", "Si 2.662 2.462 -0.541", "F -1.557 -0.419 -0.549", "F 1.475 2.390 2.672", "O -1.413 -3.023 -0.962", "O -3.441 -0.535 1.299", "O -3.099 -3.343 1.284", "H 2.414 -1.583 -2.271", "H 1.466 -2.069 -0.850", "H 2.727 -0.835 -0.690", "H 1.375 0.702 -2.232", "H 0.116 -0.514 -2.331", "H -0.167 -1.435 1.300", "H -0.558 0.031 2.216", "H 1.144 -0.401 1.929", "H -0.481 3.073 -0.146", "H -1.506 2.138 -1.270", "H -1.832 2.083 0.468", "H 1.973 3.226 -1.615", "H 3.672 1.580 -1.180", "H 3.370 3.424 0.342", "H 1.524 2.050 1.721", "H -0.495 -3.290 -0.808", "H -1.413 -2.039 -0.844", "H -2.735 -0.432 0.612", "H -3.070 -0.126 2.095", "H -3.284 -2.385 1.398", "H -2.488 -3.357 0.515"], "saddle 2": ["C -1.474 2.233 -0.307", "C -0.887 1.292 -1.370", "Si 0.258 -0.029 -0.680", "C 1.460 -0.893 -1.827", "C 0.543 -0.073 1.173", "O 1.838 1.630 -0.692", "Si 3.151 1.763 0.273", "F -0.948 -1.322 -0.683", "F 1.970 2.695 -2.783", "O -0.408 -3.701 0.716", "O -3.168 -1.115 0.903", "O -2.259 -2.977 2.722", "H -2.160 2.973 -0.751", "H -0.682 2.791 0.218", "H -2.042 1.680 0.460", "H -1.705 0.775 -1.901", "H -0.346 1.876 -2.130", "H 1.611 -0.302 -2.745", "H 1.097 -1.891 -2.115", "H 2.444 -1.007 -1.347", "H 1.491 -0.584 1.411", "H 0.587 0.938 1.604", "H -0.265 -0.623 1.679", "H 3.791 0.443 0.525", "H 2.806 2.349 1.597", "H 4.165 2.648 -0.367", "H 1.897 2.155 -1.737", "H -1.025 -3.542 1.464", "H -0.535 -2.915 0.152", "H -2.402 -1.144 0.292", "H -3.180 -0.205 1.236", "H -2.960 -3.629 2.872", "H -2.666 -2.292 2.138"], "the products' complex": ["C 1.693 -2.185 -0.549", "C 1.232 -0.734 -0.750", "Si 1.630 0.445 0.635", "C 3.397 0.349 1.199", "C 1.098 2.184 0.260", "O -2.385 0.760 -0.112", "Si -2.764 1.669 1.205", "F 0.724 -0.052 1.936", "F -2.619 -1.710 -0.167", "O -1.270 1.154 -2.571", "O -1.872 -1.674 -2.720", "O -1.234 -2.173 2.016", "H 2.789 -2.253 -0.448", "H 1.399 -2.822 -1.400", "H 1.252 -2.627 0.359", "H 0.142 -0.695 -0.910", "H 1.680 -0.311 -1.669", "H 3.583 1.035 2.041", "H 4.070 0.633 0.372", "H 3.661 -0.672 1.516", "H 0.050 2.221 -0.074", "H 1.209 2.833 1.144", "H 1.725 2.598 -0.547", "H -2.582 3.089 0.822", "H -4.175 1.451 1.623", "H -1.888 1.365 2.365", "H -2.502 -0.259 -0.105", "H -0.313 1.243 -2.445", "H -1.638 1.112 -1.655", "H -2.149 -1.754 -1.773", "H -1.620 -0.731 -2.799", "H -1.752 -2.024 1.182", "H -0.567 -1.467 2.017"], "saddle 3": ["C 1.856 -1.680 1.147", "C 0.451 -1.056 1.166", "Si 0.081 -0.039 -0.378", "C 0.693 -0.764 -1.994", "C -1.249 1.280 -0.496", "O 1.400 1.164 -0.069", "Si 2.675 1.721 -0.949", "F -1.675 -1.439 -0.589", "F 0.901 2.256 2.059", "O -2.733 -1.228 -2.945", "O -2.962 -0.694 1.556", "O -1.654 1.236 3.155", "H 2.058 -2.249 2.070", "H 2.643 -0.914 1.055", "H 1.980 -2.376 0.301", "H -0.303 -1.844 1.289", "H 0.355 -0.394 2.043", "H 0.387 -0.131 -2.844", "H 0.284 -1.771 -2.158", "H 1.792 -0.843 -2.014", "H -0.884 2.072 -1.170", "H -2.208 0.909 -0.877", "H -1.423 1.746 0.486", "H 2.243 2.149 -2.303", "H 3.725 0.682 -1.096", "H 3.245 2.884 -0.226", "H 1.133 1.819 1.183", "H -2.061 -0.783 -3.481", "H -2.320 -1.301 -2.039", "H -2.488 -1.011 0.737", "H -3.082 -1.487 2.098", "H -2.039 0.566 2.545", "H -0.822 1.518 2.737"]}, "run_times": ["search by a learned potential (OrbMol-v2) plus a model of solvation (33 atoms): 599 s on 32 vCPUs (AMD EPYC).", "convergence of saddles, with the descents to their ends, by B3LYP-D4 in C-PCM water, in PySCF, 3 runs (33 atoms): 735 to 1,152 s each on 8 vCPUs (AMD EPYC, Intel Xeon).", "relaxation of the lowest candidates by B3LYP-D4 in C-PCM water, in PySCF, 3 runs (33 atoms): 582 to 612 s each on 8 vCPUs (AMD EPYC, Intel Xeon).", "vibrations by B3LYP-D4 in C-PCM water, in PySCF, 6 runs (33 atoms): 778 to 947 s each on 32 vCPUs (AMD EPYC, Intel Xeon).", "search by a learned potential (OrbMol-v2) plus a model of solvation, 3 runs (12 to 21 atoms): 18 to 370 s each on 16 vCPUs (AMD EPYC, Intel Xeon).", "relaxation of the lowest candidates by B3LYP-D4 in C-PCM water, in PySCF, 5 runs (2 to 21 atoms): 12 to 348 s each on 4 vCPUs (AMD EPYC).", "vibrations by B3LYP-D4 in C-PCM water, in PySCF, 2 runs (17 to 21 atoms): 133 to 337 s each on 16 vCPUs (AMD EPYC).", "vibrations by B3LYP-D4 in C-PCM water, in PySCF, 3 runs (2 to 12 atoms): 7 to 189 s each on 4 vCPUs (AMD EPYC).", "search by a learned potential (OrbMol-v2) plus a model of solvation, 2 runs (2 to 6 atoms): 11 to 18 s each on 4 vCPUs (AMD EPYC).", "def2-TZVPD single points in PySCF, in four functionals in SMD water, and in ωB97M-V also in C-PCM and a vacuum, 6 runs (33 atoms): 709 to 876 s each on 8 vCPUs (AMD EPYC, Intel Xeon).", "def2-TZVPD single points in PySCF, in four functionals in SMD water, and in ωB97M-V also in C-PCM and a vacuum, 5 runs (2 to 21 atoms): 11 to 294 s each on 4 vCPUs (AMD EPYC, Intel Xeon)."]}